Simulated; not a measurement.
{"formula": "Ti5Ga2Sn", "space_group": "I4/mcm", "property": "electric field gradients and quadrupole couplings", "method": {"name": "r²SCAN", "program": "dft", "known_error": "In our tests on 74 crystals, none a known magnet or with a U, 83 quadrupole couplings lay typically 10% from the measured ones, but small ones can be far off, and in four salts with nearly degenerate d orbitals Fe's Mössbauer splittings were mostly 1.6 to 3 times too large."}, "notes": ["The gradients are for atoms at rest. Vzz is the tensor's principal value of largest size. A coupling is the size of eQVzz/h, for the isotope's tabulated quadrupole moment Q (Stone, IAEA, INDC(NDS)-0833, 2021). A site's number counts its element's sites in the structure's order.", "Spin–orbit coupling is left out, which can move the gradients at and beside Sn. In our tests it moved some heavy elements' by next to nothing, and Bi's in Bi₂Se₃ by over half.", "The gradients are those of the magnetic state, whose order, uneven filling of the orbitals or slight distortion can give a site a gradient or an asymmetry that the structure's symmetry forbids. Where it makes a site's atoms differ, the largest is given. An NQR line leaves out the hyperfine field of that order, which would split it.", "The remaining notes are on the crystal's structure and ground state.", "r²SCAN can give a metal moments that are too large, or that the real one lacks, and can choose the wrong order."], "caution": "Some of these results are doubtful; see the notes after them.", "structure": {"cell": {"a": 6.866, "c": 11.857}, "sites": [["Ti", "4c", 0, 0, 0], ["Ti", "16l", 0.1626, 0.6626, 0.1486], ["Ga", "8h", 0.3664, 0.8664, 0], ["Sn", "4a", 0, 0, 0.25]], "relaxed_in": "r²SCAN", "starting_structure": "a calculated one from the Alexandria database"}, "values": {"sites": {"Ti1": {"Vzz_1e21_V_per_m2": 4.08, "asymmetry": 0.0, "isotope": "49Ti", "quadrupole_coupling_size_MHz": 24.4, "highest_NQR_line_MHz": 5.22}, "Ti2": {"Vzz_1e21_V_per_m2": 1.53, "asymmetry": 0.49, "isotope": "49Ti", "quadrupole_coupling_size_MHz": 9.14, "highest_NQR_line_MHz": 1.91}, "Ga": {"Vzz_1e21_V_per_m2": -3.4, "asymmetry": 0.92, "Vzz_axis": "at right angles to c", "isotope": "69Ga", "quadrupole_coupling_size_MHz": 14.1, "highest_NQR_line_MHz": 7.97}, "Sn": {"Vzz_1e21_V_per_m2": 2.82, "asymmetry": 0.0}}}, "ground_state": {"method": "r²SCAN", "program": "dft", "energy_above_hull_meV_per_atom": 42, "magnetic_order": "ferromagnetic"}, "notes_on_the_results": {"notes": ["By Löwdin's projections, Ga's p orbital along the axis of Vzz holds 0.99 electrons, and the two across it 0.91 each on average. These counts move charge from anions to cations, so they compare only between sites with like neighbours, and to about 0.03 electron. In our tests an imbalance of under 0.2 electron followed the gradient poorly.", "At Ti1, Ti2 and Sn, a coarser mesh of k-points may change the gradient by up to a quarter, or by 0.04 × 10²¹ V/m² where it is small.", "Where the asymmetry is near 1, Vzz's sign and axis say little."]}, "run_times": {"this_property": ["r²SCAN single point with electric field gradients, 2 runs (16 atoms, spin-polarised): 18 s (7×7×7 k-mesh) and 1.9 min (800 k-points) on 16 vCPUs.", "r²SCAN single point (16 atoms, 7×7×7 k-mesh, spin-polarised): 26 s on 16 vCPUs (AMD EPYC).", "Together these used 42 vCPU-minutes."]}}